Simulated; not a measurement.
{"formula": "BaIrGeBi", "space_group": "P4/nmm", "property": "relaxed structure and formation energy", "method": {"name": "r²SCAN+rVV10", "program": "our DFT code"}, "notes": ["A learned potential took the relaxation's first steps, and DFT finished it. No distortion of lower symmetry was looked for, except any that an order of spins or orbitals brings, so the crystal may be unstable against one.", "The values with spin–orbit coupling rest on a further run, with no atom moved. All the others leave it out. In our tests on six compounds, our DFT code and VASP differed by 0.01 eV per atom on average in the coupling's effect on the formation energy.", "The hull is built from a list of measured and predicted phases of these elements, in the same method. Most of those were relaxed by a learned potential and then loosely by DFT, which in a few left the potential's cell as it was.", "In our tests the cohesive energies of 22 transition metals missed by 0.4 eV per atom on average, and a compound carries its elements' errors in proportion.", "Without spin–orbit coupling, which lowers free atoms of Tl, Pb, Bi and Po, the cohesive energy is too high.", "The states at the Fermi level are averaged over about 0.1 eV.", "Our list of phases has no other structure of this formula, so none was compared."], "structure": {"origin_choice": 2, "cell": {"a": 4.318, "c": 11.745}, "sites": [["Ba", "2c", 0.25, 0.25, 0.2424], ["Ir", "2a", 0.75, 0.25, 0], ["Ge", "2c", 0.25, 0.25, 0.8948], ["Bi", "2b", 0.75, 0.25, 0.5]], "relaxed_in": "r²SCAN+rVV10", "before_relaxation": {"source": "a calculated one from the Alexandria database", "space_group": "P4/nmm", "origin_choice": 2, "cell": {"a": 4.374, "c": 11.906}, "sites": [["Ba", "2c", 0.25, 0.25, 0.2411], ["Ir", "2a", 0.75, 0.25, 0], ["Ge", "2c", 0.25, 0.25, 0.8947], ["Bi", "2b", 0.75, 0.25, 0.5]]}}, "values": {"formation_energy_eV_per_atom": -0.647, "energy_above_hull_meV_per_atom": 92, "cohesive_energy_eV_per_atom": 4.75, "band_gap_eV": 0.0, "states_at_fermi_level_per_eV_per_atom": 0.3, "unenhanced_sommerfeld_coefficient_mJ_per_K2_per_mol_of_atoms": 0.71, "density_g_per_cm3": 9.27, "volume_Å3_per_atom": 27.38, "magnetic_order": "none", "formation_energy_with_spin_orbit_eV_per_atom": -0.631, "band_gap_with_spin_orbit_eV": 0.0, "states_at_fermi_level_with_spin_orbit_per_eV_per_atom": 0.33, "dimensions_of_bonding": 3, "is_polar": false, "nearest_neighbours_Å": {"Ir–Ge": 2.49, "Bi–Bi": 3.05, "Ba–Ge": 3.45}, "neighbours": {"Ba": "4 Ge at 3.45 Å, 4 Ir at 3.57 Å and 4 Bi at 3.72 Å [1 more Ge at 4.08 Å]", "Ir": "4 Ge at 2.49 Å, 4 Ir at 3.05 Å and 4 Ba at 3.57 Å", "Ge": "4 Ir at 2.49 Å and 4 Ba at 3.45 Å [1 more Ba at 4.08 Å]", "Bi": "4 Bi at 3.05 Å and 4 Ba at 3.72 Å"}, "shortest_distances_of_other_pairs_Å": {"Ge–Ge": 3.93}, "lowest_mixture_of_other_formulas": [{"formula": "Ba2Bi3", "space_group": "Immm", "share_of_atoms": 0.417, "formation_energy_eV_per_atom": -0.952, "structure_is_from": "the Materials Project"}, {"formula": "BaIr2Ge2", "space_group": "I4/mmm", "share_of_atoms": 0.417, "formation_energy_eV_per_atom": -0.687, "structure_is_by_analogy": true}, {"formula": "IrGe", "space_group": "Pnma", "share_of_atoms": 0.167, "formation_energy_eV_per_atom": -0.334, "structure_is_from": "the Materials Project"}], "energy_above_that_mixture_meV_per_atom": 92}, "notes_on_the_results": {"notes": ["The formation energy is relative to bcc Ba, fcc Ir, diamond Ge and rhombohedral Bi.", "No moments survive from a start with parallel spins.", "Its electrons could fill whole bands, but these overlap the next by at least 1.11 eV."], "on_the_method": {"known_error": "On compounds with a large volume per atom in our tests, it missed measured formation enthalpies by 0.06 eV per atom and volumes by 1.7% on average. Its competing phases and elements may have used any of our builds. Put on one zero, their energies agreed within 0.13 meV per atom in nine of ten, but about one magnetic run in fifty ended in another state."}}, "run_times": {"relaxation_and_ground_state": ["The learned potential PET-MAD, first guess at the structure, which DFT may not use (8 atoms): 12 s on 4 vCPUs (AMD EPYC).", "Our DFT code, r²SCAN+rVV10 single point, 4 runs (8 atoms): from 9 s (144 k-points, light settings) to 19 s (144 k-points, spin-polarised, light settings) on 4 vCPUs, summing to 60 s.", "Our DFT code, r²SCAN+rVV10 relaxation (8 atoms, 196 k-points, 6 steps): 7 s on 16 vCPUs (AMD EPYC).", "Our DFT code, r²SCAN+rVV10 single point with band energies (8 atoms, 196 k-points, bands at 121 k-points): 8 s on 16 vCPUs (AMD EPYC).", "Our DFT code, r²SCAN+rVV10 single point with density of states (8 atoms, 147 k-points, 1,176-point k-mesh for the density of states): 6 s on 16 vCPUs (AMD EPYC).", "Our DFT code, r²SCAN+rVV10+SOC single point with density of states (8 atoms, 147 k-points, 1,176-point k-mesh for the density of states): 24 s on 16 vCPUs (AMD EPYC).", "Together these used 17 vCPU-minutes."]}}